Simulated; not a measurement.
{"film": "amorphous In–Ga–Zn oxide (In:Ga:Zn = 3:1:1)", "defect": "one added H", "series": "Added H atoms in amorphous In–Ga–Zn oxide (In:Ga:Zn = 3:1:1), from site to site", "method": "Plane-wave PAW DFT in our DFT code, at the one k-point (¼, ¼, ¼) and at the film's own fixed lattice. r²SCAN found the structures, with the middle of a smooth cutoff at 330 eV in the searches and then at 540 eV. HSE06, DD-PBE0 and HISS are single points at those structures, at 510 eV. DD-PBE0 has 1/ε∞ = 0.26 of exact exchange, by the film's calculated ε∞, and HISS is a double range-separated hybrid. An even number of electrons was relaxed without spin, and then tested for a lower magnetic state in r²SCAN, but in the hybrids only at saddles with a narrow gap. \"HSE06, relaxed\" is no single point, but has each structure converged again in HSE06. At each charge DFT relaxed starting structures about the site, and for a full shell that stayed there a learned potential proposed more. The lowest form at the site was taken, which needn't be the lowest in the cell. Where hops were searched, it then settled, step by step, into any lower minimum that it reaches with its electrons kept, either over less than 0.2 eV or, if that minimum is no hop away, by a way no higher than its lowest hop. Values are for the settled form unless they say otherwise. H was searched throughout one sphere, of radius 3.5 Å about an O, so its forms lie at different places. At +1 it's a hydroxyl. At −1 it was searched as H⁻ on metal, and separately as a hydroxyl beside two electrons that metals trap within 4.2 Å of the H, and a level takes the lower of those in each method unless it says otherwise. That second search mostly began by drawing two metals together as the O between them made way. It had no learned potential, hops or settling, so how fast its form arises is unknown, and charge 0 wasn't started from it. A hop moves an O or H by over 1.5 Å to another site, or changes what an H is bonded to. It keeps any trapped electrons at every minimum and saddle on its way, and in r²SCAN has a barrier back of at least 0.15 eV. Its barrier is r²SCAN's highest saddle over the start, with no zero-point energy or correction for images. Where it has several, those within 0.1 eV of that one were tested too, and some lower ones, as where its prefactor is large. Its rate adds the waiting time over any of them that lengthens the wait by a quarter or more in some method. An untested one may still be the slowest. A rate is along that one way, and counts no time in any minimum but the start. A hop's end may fall further. A single hop may be undone, so these aren't the activation energies of diffusion. Climbing-image nudged elastic bands (NEBs) ran towards the likeliest neighbouring minima. A saddle was sought at each hump, and any that converged was relaxed down both sides, until saddles, or NEBs with no hump, joined the two ends, or a few rounds had run. The lowest hops found are given, with each sort of end in turn. Rates are from harmonic transition-state theory with quantum modes and no thermal expansion, times Skodje and Truhlar's tunnelling factor for a parabolic barrier. A prefactor is one saddle's rate divided by exp(−barrier/kT), so it includes the zero-point energy, which the barrier leaves out. Every method's rate has r²SCAN's prefactor, in which any other mode within 15 cm⁻¹ of zero counts as 15. The modes are the whole cell's, at the lower cutoff. Structures and charges are r²SCAN's. In, Ga and Zn count as bonded to O within 2.65, 2.35 and 2.5 Å, and to H within 2.45, 2.2 and 2.25. A bond to O is broken or made if it passes that by 0.15 Å on both sides. Coordinates are in Å from the O, the vacant site, the H or the middle of two H.", "film's_making": "The film is modelled by 8 cubic, periodic and stoichiometric cells of 168 atoms, with no surface and no hydrogen of their own. A learned potential cooled each from a melt, at 10 K/ps from 1,900 to 700 K, at no pressure. r²SCAN relaxed the cells to zero pressure, though a cube keeps a shear stress of about 1 GPa, and aged them: it put a vacancy (neutral, and +2) or a proton at each O, or a hydride beside each metal atom, relaxed, undid that and relaxed again, and kept any form that was over 0.04 eV lower with no O–O or metal–metal bond. A wider search can still find lower ones. A sputtered or ALD film isn't made so, and its structure may differ.", "known_errors": "At 34 sites r²SCAN's search was repeated with twice the effort and another seed. Of their 50 lowest barriers, 37 stayed within 0.05 eV. The rest moved by a median of 24%, and three several-fold, mostly as the defect began in another form. At the full cutoff and with opposite finite differences, 12 hops' r²SCAN prefactors moved by 0.08 of a decade (root mean square; 20%), but the harmonic approximation itself wasn't tested. Converged again in cells eight times as large, in r²SCAN at the lower cutoff, 61 barriers moved by 0.10 eV (root mean square; 12% of their mean), and most where the defect rearranges the film widely. Nine more had saddles whose filled level lay over r²SCAN's conduction edge or within 0.3 eV of it, and at least four of those ionised. Even with their electrons kept at the defect, the nine fell by 25% on average (17% in HSE06 at those structures), and two by over 75%. At the same structures, 31 r²SCAN barriers differed in VASP by 0.05 eV (root mean square; 6%). Against the RPA at the same structures, 36 barriers of defects with H were on average 12% lower in r²SCAN, and 7 to 8% in HSE06 and DD-PBE0, while HISS's scattered by 12%. For 24 of bare vacancies, the root mean square difference was 5% in HSE06 and DD-PBE0, 10% in r²SCAN and 14% in HISS. ", "lab_check": "We found no measurement of single hops in a film, or of H⁻'s, so only H⁺'s long-range diffusion was tested. For H⁺ in crystalline In₂O₃, HSE06's diffusivity at 450 °C was 6 times the measured one, within our bar of 30 times, but its activation energy was 44% (0.21 eV) too high, which misses our bar of 25%. In amorphous InGaZnO₄, HSE06's diffusivity (a geometric mean of eight cells) was off from four measured ones by a factor of 12 (from the logarithms' root mean square), within the bar of 30, being about 12 times too low at 100 °C and 19 times too high at 400. Its activation energy was 54% (0.44 eV) over the slope through those four, which misses the bar of 25%, and the other methods' were 46 to 68% over. The search was widened after the first comparison, in which HSE06 had a factor of 14 and 61%. The four are from one study, by way of a later paper's figure, of films rich in H whose ratio we took to be 1:1:1, and don't lie on one line: deuterium's slope up to 200 °C is 0.89 eV, and H's from 300 °C is 1.29. In crystalline ZnO, where we set no bar as measured slopes disagree, HSE06's diffusivity at 300 °C was about 85 times two measured ones, which traps may lower. Models of films' anneals and transistors' drift that were built on like calculations have missed their tests against measurements.", "cell": {"atoms": "In42 Ga14 Zn14 O98", "side_Å": 13.07, "film's_density_g/cm³": 6.27}, "site": "cell 5, site 117, an O that was chosen at random, apart from its cell's others", "charges": [{"charge": "+1", "start": {"hydrogen_is": "a hydroxyl", "hydrogen": [{"nearest_O_Å": 0.973, "next_O_Å": 2.11, "between_those_O_Å": 2.71, "nearest_O's_metals": "Zn at 1.98 Å (4 O), In at 2.10 Å (5 O)", "Bader_charge_e": 0.6}]}, "search": "16 relaxations at neighbouring places, 34 NEBs and 46 saddles", "hops": [{"hop": "the proton moves to another O", "saddles_on_the_way": 1, "H_moves_Å": [1.43], "film's_change": {"furthest_move": "O by 0.47 Å", "bonds_made": "1 In–O"}, "saddle": {"its_unstable_mode_moves_most": "H", "hydrogen": [{"nearest_O_Å": 1.13, "next_O_Å": 1.33, "between_those_O_Å": 2.39, "nearest_O's_metals": "In at 2.14 Å (5 O), In at 2.23 Å (6 O), In at 2.26 Å (6 O)", "Bader_charge_e": 0.62}], "atoms_within_3.5_Å_of_the_moving_H_xyz": "H 0.00 0.00 0.00; O 0.65 -0.90 0.18; O -1.17 0.62 -0.09; In -1.18 -1.22 1.47; In 1.17 -1.08 -1.89; O 1.72 0.98 -1.70; Zn -1.64 1.84 1.31; In -1.80 0.99 -2.03; O -1.01 0.54 2.71; O -0.77 -0.88 -2.79; O -1.90 -2.36 -0.13; Ga 0.83 0.13 3.05; O 0.64 -1.70 2.75; In 2.07 -2.35 1.13; O 1.99 1.35 2.32", "imaginary_wavenumber_cm⁻¹": 562}, "end": {"hydrogen_is": "a hydroxyl", "hydrogen": [{"nearest_O_Å": 0.977, "next_O_Å": 2.06, "between_those_O_Å": 2.72, "nearest_O's_metals": "In at 2.21 Å (6 O), In at 2.24 Å (6 O), In at 2.30 Å (6 O)", "Bader_charge_e": 0.61}]}, "end_over_the_start_eV": {"r²SCAN": 0.21, "HSE06": 0.26, "DD-PBE0": 0.26, "HISS": 0.3, "HSE06, relaxed": 0.25}, "barrier_eV": {"r²SCAN": 0.47, "HSE06": 0.52, "DD-PBE0": 0.53, "HISS": 0.6, "HSE06, relaxed": 0.52}, "barrier's_range_across_methods": {"eV": 0.13, "percent_of_their_mean": 25}, "zero-point_change_eV": -0.12, "rates": {"100 °C": {"prefactor_THz": 290.0, "log10_of_the_rate_per_second": {"r²SCAN": 8.1, "HSE06": 7.4, "DD-PBE0": 7.3, "HISS": 6.3, "HSE06, relaxed": 7.4}, "range_in_decades": 1.8, "H's_rate_over_D's": 3.6}, "250 °C": {"prefactor_THz": 98.0, "log10_of_the_rate_per_second": {"r²SCAN": 9.5, "HSE06": 9.0, "DD-PBE0": 8.9, "HISS": 8.2, "HSE06, relaxed": 9.0}, "range_in_decades": 1.3, "H's_rate_over_D's": 2.6}, "400 °C": {"prefactor_THz": 55.0, "log10_of_the_rate_per_second": {"r²SCAN": 10.2, "HSE06": 9.8, "DD-PBE0": 9.8, "HISS": 9.2, "HSE06, relaxed": 9.8}, "range_in_decades": 1.0, "H's_rate_over_D's": 2.2}}}, {"hop": "the proton moves to another O", "saddles_on_the_way": 3, "at_the_highest": "H turns on its O", "H_moves_Å": [4.86], "film's_change": {"furthest_move": "In by 0.99 Å", "move_over_0.5_Å": "1 In and 1 O", "bonds_broken": "2 In–O", "bonds_made": "2 In–O"}, "saddle": {"its_unstable_mode_moves_most": "H", "hydrogen": [{"nearest_O_Å": 0.96, "next_O_Å": 2.15, "between_those_O_Å": 2.8, "nearest_O's_metals": "In at 2.10 Å (6 O), In at 2.11 Å (5 O)", "Bader_charge_e": 0.58}], "atoms_within_3.5_Å_of_the_moving_H_xyz": "H 0.00 0.00 0.00; O 0.87 -0.28 -0.30; O -1.29 1.28 -1.15; O -2.20 -1.11 0.04; In -2.20 0.93 0.78; In 2.48 0.96 0.21; In 1.57 -2.24 0.00; O -1.39 -0.01 2.52; In -1.99 -0.83 -1.99; O -0.13 -2.76 1.33; O 1.32 2.85 0.14; Zn -0.31 3.00 -0.95; Ga -1.45 -1.79 2.37; O 2.55 0.55 2.19; O 1.71 -1.81 -2.32; O -1.29 2.53 1.88", "imaginary_wavenumber_cm⁻¹": 373}, "end": {"hydrogen_is": "a hydroxyl", "hydrogen": [{"nearest_O_Å": 0.986, "next_O_Å": 1.73, "between_those_O_Å": 2.64, "nearest_O's_metals": "In at 2.11 Å (5 O), In at 2.12 Å (6 O)", "Bader_charge_e": 0.6}]}, "end_over_the_start_eV": {"r²SCAN": 0.67, "HSE06": 0.73, "DD-PBE0": 0.73, "HISS": 0.84, "HSE06, relaxed": 0.72}, "barrier_eV": {"r²SCAN": 0.94, "HSE06": 1.0, "DD-PBE0": 1.01, "HISS": 1.13, "HSE06, relaxed": 1.0}, "barrier's_range_across_methods": {"eV": 0.19, "percent_of_their_mean": 19}, "zero-point_change_eV": -0.07, "rates": {"100 °C": {"prefactor_THz": 310.0, "log10_of_the_rate_per_second": {"r²SCAN": 1.9, "HSE06": 1.0, "DD-PBE0": 0.9, "HISS": -0.7, "HSE06, relaxed": 0.9}, "range_in_decades": 2.6, "H's_rate_over_D's": 1.5}, "250 °C": {"prefactor_THz": 230.0, "log10_of_the_rate_per_second": {"r²SCAN": 5.4, "HSE06": 4.7, "DD-PBE0": 4.7, "HISS": 3.5, "HSE06, relaxed": 4.7}, "range_in_decades": 1.8, "H's_rate_over_D's": 1.4}, "400 °C": {"prefactor_THz": 210.0, "log10_of_the_rate_per_second": {"r²SCAN": 7.3, "HSE06": 6.8, "DD-PBE0": 6.8, "HISS": 5.9, "HSE06, relaxed": 6.8}, "range_in_decades": 1.4, "H's_rate_over_D's": 1.4}}}, {"hop": "the proton moves to another O", "saddles_on_the_way": 2, "H_moves_Å": [2.9], "film's_change": {"furthest_move": "Zn by 2.50 Å", "move_over_0.5_Å": "1 Zn and 1 In", "bonds_broken": "1 In–O and 2 Zn–O", "bonds_made": "2 Zn–O"}, "saddle": {"its_unstable_mode_moves_most": "H", "hydrogen": [{"nearest_O_Å": 1.214, "next_O_Å": 1.27, "between_those_O_Å": 2.44, "nearest_O's_metals": "Zn at 2.21 Å (4 O), In at 2.25 Å (6 O), In at 2.28 Å (5 O), In at 2.50 Å (6 O)", "Bader_charge_e": 0.6}], "atoms_within_3.5_Å_of_the_moving_H_xyz": "H 0.00 0.00 0.00; O -0.45 0.95 0.62; O 0.88 -0.81 -0.44; Zn 1.64 0.30 0.99; In -1.05 2.35 -1.03; In 0.96 -0.61 -2.57; In -2.74 0.04 0.99; O -2.66 0.79 -1.02; O -0.25 1.25 -2.74; In 1.57 -2.63 0.72; O 1.96 -1.13 2.21; O -0.70 -1.81 -2.66; O 2.61 1.82 0.92; In -0.51 1.96 2.66; O -2.86 -1.73 -0.22", "imaginary_wavenumber_cm⁻¹": 1112}, "end": {"hydrogen_is": "a hydroxyl", "hydrogen": [{"nearest_O_Å": 0.995, "next_O_Å": 1.86, "between_those_O_Å": 2.83, "nearest_O's_metals": "In at 2.18 Å (5 O), In at 2.23 Å (6 O), In at 2.51 Å (6 O)", "Bader_charge_e": 0.63}]}, "end_over_the_start_eV": {"r²SCAN": 0.29, "HSE06": 0.33, "DD-PBE0": 0.33, "HISS": 0.42, "HSE06, relaxed": 0.33}, "barrier_eV": {"r²SCAN": 1.21, "HSE06": 1.28, "DD-PBE0": 1.29, "HISS": 1.42, "HSE06, relaxed": 1.27}, "barrier's_range_across_methods": {"eV": 0.22, "percent_of_their_mean": 17}, "zero-point_change_eV": -0.15, "rates": {"100 °C": {"prefactor_THz": 7700.0, "log10_of_the_rate_per_second": {"r²SCAN": -0.4, "HSE06": -1.3, "DD-PBE0": -1.6, "HISS": -3.3, "HSE06, relaxed": -1.3}, "range_in_decades": 2.9, "H's_rate_over_D's": 6.4}, "250 °C": {"prefactor_THz": 1500.0, "log10_of_the_rate_per_second": {"r²SCAN": 3.6, "HSE06": 2.9, "DD-PBE0": 2.7, "HISS": 1.5, "HSE06, relaxed": 3.0}, "range_in_decades": 2.1, "H's_rate_over_D's": 3.5}, "400 °C": {"prefactor_THz": 720.0, "log10_of_the_rate_per_second": {"r²SCAN": 5.8, "HSE06": 5.3, "DD-PBE0": 5.2, "HISS": 4.2, "HSE06, relaxed": 5.4}, "range_in_decades": 1.6, "H's_rate_over_D's": 2.6}}}]}, {"charge": "−1", "start": {"hydrogen_is": "H on metal", "hydrogen": [{"nearest_O_Å": 2.126, "its_metals": "Zn at 1.61 Å (3 O), In at 1.86 Å (4 O)", "Bader_charge_e": -0.37}]}, "search": "22 relaxations at neighbouring places, 20 NEBs and 26 saddles", "hops": [{"hop": "from H on metal to a hydroxyl", "saddles_on_the_way": 1, "H_moves_Å": [1.13], "film's_change": {"furthest_move": "Zn by 0.55 Å", "move_over_0.5_Å": "1 Zn", "bonds_made": "1 Zn–O"}, "saddle": {"its_unstable_mode_moves_most": "H", "hydrogen": [{"nearest_O_Å": 1.451, "its_metals": "Zn at 1.75 Å (3 O), In at 2.08 Å (4 O)", "Bader_charge_e": -0.07}], "atoms_within_3.5_Å_of_the_moving_H_xyz": "H 0.00 0.00 0.00; O -1.05 -0.94 0.35; Zn 0.83 0.66 -1.40; In 1.26 0.98 1.33; O -0.22 0.44 2.85; O 2.56 -0.78 1.11; O -0.54 2.00 -2.19; In -2.00 -0.72 2.21; In -2.78 -0.89 -0.98; In -0.58 -3.10 0.63; O 2.08 2.16 -1.25; O 0.07 -2.93 -1.46; In -1.76 2.69 -0.64; O 1.38 -0.27 -3.00; O -1.96 2.36 1.39; O 0.93 3.05 1.33; O -1.82 -0.81 -2.88", "imaginary_wavenumber_cm⁻¹": 1030}, "end": {"hydrogen_is": "a hydroxyl", "hydrogen": [{"nearest_O_Å": 0.994, "next_O_Å": 2.81, "between_those_O_Å": 2.95, "nearest_O's_metals": "In at 2.15 Å (5 O), In at 2.23 Å (6 O), In at 2.30 Å (6 O)", "Bader_charge_e": 0.49}], "trapped_electrons": {"of_the_highest_filled_level": "Zn with 3 O has 14% (and gains 0.44 e), In with 4 O has 13% (and gains 0.51 e)", "closest_of_those_metals": "Zn–In at 2.70 Å, against 3.21 in the perfect film"}}, "end_over_the_start_eV": {"r²SCAN": -0.32, "HSE06": -0.3, "DD-PBE0": -0.27, "HISS": -0.08, "HSE06, relaxed": -0.31}, "barrier_eV": {"r²SCAN": 0.24, "HSE06": 0.31, "DD-PBE0": 0.33, "HISS": 0.5, "HSE06, relaxed": 0.32}, "barrier's_range_across_methods": {"eV": 0.26, "percent_of_their_mean": 77}, "zero-point_change_eV": -0.1, "rates": {"100 °C": {"prefactor_THz": 280.0, "log10_of_the_rate_per_second": {"r²SCAN": 11.2, "HSE06": 10.3, "DD-PBE0": 10.0, "HISS": 7.6, "HSE06, relaxed": 10.2}, "range_in_decades": 3.5, "H's_rate_over_D's": 3.1}, "250 °C": {"prefactor_THz": 110.0, "log10_of_the_rate_per_second": {"r²SCAN": 11.7, "HSE06": 11.0, "DD-PBE0": 10.9, "HISS": 9.2, "HSE06, relaxed": 11.0}, "range_in_decades": 2.5, "H's_rate_over_D's": 2.1}, "400 °C": {"prefactor_THz": 71.0, "log10_of_the_rate_per_second": {"r²SCAN": 12.0, "HSE06": 11.5, "DD-PBE0": 11.4, "HISS": 10.1, "HSE06, relaxed": 11.5}, "range_in_decades": 2.0, "H's_rate_over_D's": 1.8}}, "notes": ["At the end, in r²SCAN, the highest filled level lies over the conduction edge or within 0.3 eV of it, so in a larger cell the band may take its electrons."]}, {"hop": "H moves among the metals", "saddles_on_the_way": 1, "H_moves_Å": [3.19], "film's_change": {"furthest_move": "O by 1.01 Å", "move_over_0.5_Å": "4 O, 1 In and 1 Zn", "bonds_broken": "1 In–O and 1 Ga–O", "bonds_made": "2 In–O, 1 Ga–O and 1 Zn–O"}, "saddle": {"its_unstable_mode_moves_most": "H", "hydrogen": [{"nearest_O_Å": 2.243, "its_metals": "In at 1.75 Å (4 O)", "Bader_charge_e": -0.37}], "atoms_within_3.5_Å_of_the_moving_H_xyz": "H 0.00 0.00 0.00; In -1.65 0.09 -0.56; O 1.10 0.88 1.75; O 1.96 -0.69 -0.86; O -0.53 -0.63 -2.32; In 1.71 -1.06 1.45; Zn 0.50 -2.08 -1.34; O -2.01 -0.07 1.57; In 1.06 0.74 -2.31; In -0.80 1.63 2.11; O -1.04 2.57 0.28; O -0.75 -2.97 0.00; O 0.04 -1.76 2.79", "imaginary_wavenumber_cm⁻¹": 308}, "end": {"hydrogen_is": "H on metal", "hydrogen": [{"nearest_O_Å": 2.505, "its_metals": "In at 1.92 Å (4 O), In at 1.96 Å (5 O)", "Bader_charge_e": -0.44}]}, "end_over_the_start_eV": {"r²SCAN": 0.21, "HSE06": 0.31, "DD-PBE0": 0.31, "HISS": 0.44, "HSE06, relaxed": 0.31}, "barrier_eV": {"r²SCAN": 0.73, "HSE06": 0.78, "DD-PBE0": 0.79, "HISS": 0.92, "HSE06, relaxed": 0.79}, "barrier's_range_across_methods": {"eV": 0.19, "percent_of_their_mean": 24}, "zero-point_change_eV": -0.07, "rates": {"100 °C": {"prefactor_THz": 46.0, "log10_of_the_rate_per_second": {"r²SCAN": 3.8, "HSE06": 3.1, "DD-PBE0": 3.0, "HISS": 1.2, "HSE06, relaxed": 3.0}, "range_in_decades": 2.6, "H's_rate_over_D's": 1.5}, "250 °C": {"prefactor_THz": 33.0, "log10_of_the_rate_per_second": {"r²SCAN": 6.5, "HSE06": 6.0, "DD-PBE0": 5.9, "HISS": 4.6, "HSE06, relaxed": 5.9}, "range_in_decades": 1.9, "H's_rate_over_D's": 1.4}, "400 °C": {"prefactor_THz": 28.0, "log10_of_the_rate_per_second": {"r²SCAN": 8.0, "HSE06": 7.6, "DD-PBE0": 7.6, "HISS": 6.5, "HSE06, relaxed": 7.5}, "range_in_decades": 1.5, "H's_rate_over_D's": 1.3}}}]}], "note_on_the_runs": "A run of rough relaxations has up to four, with the time of all and the steps of the longest.", "run_times": ["rough r²SCAN relaxations of a search, in our DFT code, 11 runs (169 atoms): 194 to 790 s each on 8 vCPUs (AMD EPYC).", "rough r²SCAN bands, with their saddles and descents, in our DFT code, 54 runs (169 atoms): 197 to 2,558 s each on 8 vCPUs (AMD EPYC, Intel Xeon).", "r²SCAN saddle search and single point, in our DFT code, 5 runs (169 atoms): 274 to 375 s each on 8 vCPUs (AMD EPYC).", "single points in HSE06, DD-PBE0, HISS, with the search for lower states, in our DFT code, 10 runs (169 atoms): 39 to 112 s each on one H200.", "HSE06 saddle search and single point, in our DFT code, 5 runs (169 atoms): 27 to 39 s each on one H200.", "r²SCAN relaxation and single point, in our DFT code, 5 runs (169 atoms): 228 to 352 s each on 8 vCPUs (AMD EPYC).", "HSE06 relaxation and single point, in our DFT code, 5 runs (169 atoms): 28 to 37 s each on one H200.", "the whole cell's rough r²SCAN force constants, by finite differences, in our DFT code, 7 runs (169 atoms): 178 to 235 s each on one H200."]}